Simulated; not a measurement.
{"formula": "Ba2PuS6", "space_group": "P4_2/nmc", "property": "refractive index and optical absorption", "method": {"name": "r²SCAN+rVV10 by independent particles, moved to HSE06's gap, without excitons, local fields, phonons or spin–orbit coupling", "program": "dft", "known_error": "We have no test on magnets, and in our tests on 54 other crystals with direct gaps over 1.2 eV, it missed the refractive index measured below the gap by 3% on average."}, "notes": ["Spin–orbit coupling, which is left out, splits a partly filled f shell, and may change the gap and this spectrum markedly.", "The onsets share the error of HSE06's gap. We have no test on such magnets, and in our tests on four magnetic dioxides of actinides HSE06 missed the measured gap by 0.3 eV on average.", "The remaining notes are on the crystal's structure and ground state.", "A partly filled 5f shell has several states in r²SCAN, and a calculation can end in one that is up to 0.1 eV per atom above the lowest, with another gap and another ranking of the magnetic orders.", "r²SCAN puts the filled 5f levels of plutonium too high and the empty ones too low, so the real gap may be much wider than r²SCAN's.", "With spin–orbit coupling a gap in r²SCAN+rVV10 is usually too narrow, so it needn't be nearer the real one than the gap without.", "r²SCAN+rVV10 can choose the wrong magnetic order, or give one to a crystal that really has none."], "caution": "Some of these results are doubtful; see the notes after them.", "structure": {"origin_choice": 2, "cell": {"a": 5.425, "c": 15.689}, "sites": [["Ba", "4c", 0.75, 0.25, 0.1171], ["Pu", "2a", 0.75, 0.25, 0.75], ["S", "4d", 0.25, 0.25, 0.2286], ["S", "8g", 0.25, 0.5594, 0.4166]], "relaxed_in": "r²SCAN+rVV10", "starting_structure": "a guess, made by putting other elements into another crystal's structure, and relaxing or resizing it with learned potentials"}, "values": {"refractive_index_at_long_wavelengths": 2.52, "electronic_permittivity": 6.36, "refractive_index_at_589_nm": 2.85, "refractive_index_at_589_nm_by_polarisation": {"across c": 2.85, "along c": 2.89}, "birefringence_at_long_wavelengths": 0.042, "birefringence_at_589_nm": 0.039, "abbe_number": null, "onset_of_direct_absorption_at_1_per_μm_eV": 1.64, "onset_above_band_gap_eV": 0.1, "onset_of_direct_absorption_at_10_per_μm_eV": 2.06, "direct_absorption_at_589_nm_per_μm": 11, "efficiency_of_an_ideal_solar_cell_0.5_μm_thick_by_direct_absorption_percent": 27.5}, "ground_state": {"method": "r²SCAN+rVV10", "program": "dft", "energy_above_hull_meV_per_atom": 0, "magnetic_order": "antiferromagnetic"}, "notes_on_the_results": {"notes": ["Every transition is moved up by 0.89 eV, which makes the least direct gap 1.64 eV, as in HSE06. The band gap in HSE06 is 1.54 eV, and without phonons nothing is absorbed between the two.", "The transition across r²SCAN+rVV10's least direct gap is weak: its Kane energy 2|p|²/m is 0.04 eV, as a mean over polarisations (0.00 across c and 0.12 along c). That is summed over the 2 transitions within about 0.03 eV of the lowest. No transition at that point up to 3.0 eV higher has a mean Kane energy of 1 eV.", "Some polarisation reaches 1 per μm at 1.64 eV, and at 1.90 eV all of them do, a spread of 0.27 eV. By axis, it is first reached at 1.73 eV across c and 1.64 eV along c.", "Up to 9 eV, the mean ε₂, smoothed by 0.1 eV, has peaks of 3.0 at 2.2 eV, 4.1 at 3.8 eV and 8.2 at 7.1 eV.", "Light of 589 nm lies above the direct gap, so the index there is the real part of a complex one, which we haven't tested and which can change fast with the wavelength. The mean index doesn't rise from 656 nm to 486, where it is 2.84 and 2.38, so it has no Abbe number.", "Sunlight (AM1.5G) offers 27.6 mA/cm² above the band gap of 1.54 eV, of which a film 500 nm thick on a mirror, with no reflection at its front, absorbs 24.1 by direct transitions. With only the radiative loss of a perfect absorber with that gap, a film's efficiency would be 27.5%. That is as uncertain as the absorption near the edge.", "The shift exceeds the gap that it corrects, so the strength of the absorption near the edge is uncertain. Where that absorption is strong, the index is uncertain too, even at long wavelengths. In a magnet one shift for all transitions is crude, and those within an ion's own shell, which colour many such crystals, are missing. Its magnetic order, with its orbitals, has less symmetry than the given structure, and so adds to any difference between polarisations. Domains, or warmth, would average that part out. With Pu, spin–orbit coupling could lower the edge by anything from almost nothing to about 1.2 eV, and no value from this spectrum is corrected for that. If p, d or f levels of Pu form a band edge, spin–orbit coupling mixes them, which can brighten a weak or forbidden transition, though not one that parity forbids, and can shrink the spread between polarisations. r²SCAN+rVV10 misplaces the f levels of Pu, so the transitions from or to them are unreliable.", "The order of its spins splits polarisations that the given structure makes alike, so the spread of the onsets is unsure, and the birefringence may owe something to that order.", "The remaining notes are on the crystal's structure and ground state.", "The ground state's moments on plutonium are the spins alone, without the orbital moments that spin–orbit coupling brings. The real moments on plutonium, and their order, may be quite different, or they may vanish.", "In its magnetic order, a distortion strains the crystal by up to 0.7% and shifts atoms by up to 0.03 Å, which is averaged out in the structure that is given.", "The ground state's band edges weren't searched for again with spin–orbit coupling, so its gap with that may be too wide."]}, "run_times": {"this_property": ["HSE06 single point with band energies, 2 runs (36 atoms, 8 k-points, bands at 5 k-points, spin-polarised): 14 to 19 min each on 32 vCPUs (Intel Xeon).", "PBEsol+U single point, 2 runs (36 atoms, 4 k-points, spin-polarised): 33 to 37 s each on 4 vCPUs (Intel Xeon).", "PBEsol+U search for the lowest filling of the orbitals (36 atoms, 4 k-points, spin-polarised, light settings): 6.0 min on 4 vCPUs (Intel Xeon).", "r²SCAN+rVV10 single point with independent-particle optics, 2 runs (36 atoms, 48 k-points, spin-polarised): 1.9 min (1 k-point for the optics, 142 empty bands) and 63 min (254 empty bands, k·p interpolation between the k-points) on 16 vCPUs (Intel Xeon).", "Together these used 35 vCPU-hours."]}}